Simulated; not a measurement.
{"formula": "BaY2O4", "space_group": "Pnma", "property": "phonon spectrum", "method": {"name": "harmonic phonons by finite displacements in r²SCAN", "program": "The DFT code for the forces and phonopy 4.13 for the interpolation, with our own scripts for the force constants and sums", "known_error": "In our tests of r²SCAN on insulators without moments, the highest optical frequency at Γ, without any longitudinal shift, was typically 1.3% from the measured one (91 crystals) and the entropy at 298 K 1.2% (62), with nine in ten within about 6 and 4%, but one soft polar mode was 30% too low."}, "notes": ["The force constants are from frozen waves at 12 distinct wavevectors, on a superlattice that is at least 13 Å across.", "The LO–TO splitting is from Born charges and ε∞ found by perturbation theory with r²SCAN.", "The optical frequencies at Γ are without the shift of the longitudinal modes.", "The sums over the modes are given whether or not the crystal survives to each temperature, and leave out anharmonicity and thermal expansion.", "An instability between the calculated wavevectors could be missed, as could a weak one to a uniform strain.", "The Debye temperature is that of a Debye spectrum with the same mean frequency, and can lie far from the usual one, which rests on the sound waves.", "The dispersion's lines are in the reciprocal axes of the conventional cell, and run from Γ up to the wave that doubles the primitive cell. A point with * is interpolated, which is least sure for the lowest branches, and can make a real mode imaginary. At ζ = 0 the longitudinal modes have their shift for that direction.", "Wavevectors q are in the reciprocal axes of the conventional cell.", "The remaining notes are on the crystal's structure and ground state.", "The gap in r²SCAN is typically 20 to 30% too narrow, by our tests."], "caution": "The crystal's structure or ground state is in some doubt; see the notes after the results.", "values": {"has_imaginary_modes": false, "highest_frequency_cm-1": 583, "optical_frequencies_at_gamma_cm-1": [56, 63, 67, 76, 76, 80, 82, 83, 93, 95, 96, 103, 104, 109, 111, 112, 123, 126, 129, 133, 138, 139, 149, 159, 168, 183, 191, 197, 203, 205, 205, 215, 216, 222, 243, 247, 259, 260, 263, 270, 277, 277, 286, 288, 288, 292, 294, 304, 314, 316, 320, 324, 326, 328, 328, 332, 358, 358, 360, 360, 371, 372, 373, 375, 375, 383, 398, 409, 420, 421, 463, 475, 476, 479, 534, 538, 544, 561, 570, 571, 573], "highest_longitudinal_frequency_at_gamma_cm-1": 583, "frequencies_at_zone_boundary_cm-1": {"q = (0, 0, 1/2)": [41, 41, 43, 43, 65, 65, 78, 78, 80, 80, 87, 87, 96, 96, 96, 96, 112, 112, 115, 115, 130, 130, 132, 132, 145, 145, 164, 164, 183, 183, 206, 206, 208, 208, 220, 220, 225, 225, 260, 260, 266, 266, 278, 278, 281, 281, 291, 291, 293, 293, 311, 311, 322, 322, 327, 327, 329, 329, 354, 354, 357, 357, 373, 373, 375, 375, 378, 378, 402, 402, 421, 421, 469, 469, 477, 477, 533, 533, 549, 549, 567, 567, 577, 577], "q = (1/2, 0, 0)": [47, 47, 50, 50, 61, 61, 77, 77, 82, 82, 87, 87, 96, 96, 99, 99, 111, 111, 114, 114, 129, 129, 132, 132, 148, 148, 160, 160, 187, 187, 200, 200, 206, 206, 216, 216, 221, 221, 248, 248, 264, 264, 278, 278, 285, 285, 299, 299, 302, 302, 316, 316, 319, 319, 330, 330, 330, 330, 359, 359, 361, 361, 371, 371, 375, 375, 381, 381, 391, 391, 418, 418, 465, 465, 476, 476, 539, 539, 547, 547, 566, 566, 574, 574], "q = (1/2, 0, 1/2)": [55, 55, 57, 57, 60, 60, 65, 65, 79, 79, 90, 90, 108, 108, 111, 111, 114, 114, 118, 118, 127, 127, 128, 128, 139, 139, 142, 142, 191, 191, 200, 200, 203, 203, 217, 217, 238, 238, 246, 246, 269, 269, 271, 271, 293, 293, 294, 294, 301, 301, 316, 316, 320, 320, 322, 322, 331, 331, 357, 357, 368, 368, 373, 373, 375, 375, 380, 380, 393, 393, 418, 418, 466, 466, 476, 476, 538, 538, 548, 548, 568, 568, 573, 573], "q = (0, 1/2, 1/2)": [79, 79, 83, 83, 93, 93, 94, 94, 133, 133, 135, 135, 148, 148, 152, 152, 159, 159, 162, 162, 172, 172, 174, 174, 177, 177, 191, 191, 212, 212, 225, 225, 241, 241, 241, 241, 254, 254, 256, 256, 264, 264, 266, 266, 293, 293, 298, 298, 313, 313, 319, 319, 323, 323, 339, 339, 354, 354, 363, 363, 374, 374, 380, 380, 389, 389, 398, 398, 400, 400, 413, 413, 422, 422, 425, 425, 506, 506, 508, 508, 512, 512, 527, 527], "q = (0, 1/2, 0)": [81, 81, 83, 83, 92, 92, 93, 93, 133, 133, 133, 133, 152, 152, 152, 152, 157, 157, 161, 161, 171, 171, 176, 176, 183, 183, 186, 186, 213, 213, 225, 225, 236, 236, 245, 245, 253, 253, 261, 261, 262, 262, 264, 264, 294, 294, 295, 295, 314, 314, 322, 322, 323, 323, 338, 338, 349, 349, 362, 362, 373, 373, 381, 381, 384, 384, 390, 390, 413, 413, 419, 419, 420, 420, 424, 424, 506, 506, 507, 507, 519, 519, 521, 521], "q = (1/2, 1/2, 1/2)": [82, 82, 82, 82, 92, 92, 92, 92, 136, 136, 136, 136, 150, 150, 150, 150, 162, 162, 162, 162, 171, 171, 171, 171, 184, 184, 184, 184, 218, 218, 218, 218, 243, 243, 243, 243, 253, 253, 253, 253, 266, 266, 266, 266, 301, 301, 301, 301, 314, 314, 314, 314, 325, 325, 325, 325, 362, 362, 362, 362, 375, 375, 375, 375, 392, 392, 392, 392, 410, 410, 410, 410, 422, 422, 422, 422, 504, 504, 504, 504, 522, 522, 522, 522], "q = (1/2, 1/2, 0)": [82, 82, 82, 82, 91, 91, 91, 91, 133, 133, 133, 133, 150, 150, 150, 150, 165, 165, 165, 165, 173, 173, 173, 173, 181, 181, 181, 181, 219, 219, 219, 219, 242, 242, 242, 242, 255, 255, 255, 255, 266, 266, 266, 266, 301, 301, 301, 301, 311, 311, 311, 311, 328, 328, 328, 328, 358, 358, 358, 358, 380, 380, 380, 380, 388, 388, 388, 388, 412, 412, 412, 412, 422, 422, 422, 422, 506, 506, 506, 506, 520, 520, 520, 520]}, "dispersion_cm-1": {"(ζ, 0, 0)": {"ζ = 0": [0, 0, 0, 56, 63, 67, 76, 76, 80, 83, 83, 93, 95, 98, 103, 104, 109, 111, 112, 123, 126, 129, 133, 139, 140, 149, 168, 173, 183, 191, 197, 203, 205, 205, 215, 216, 222, 246, 247, 259, 260, 263, 270, 277, 277, 286, 288, 292, 294, 304, 314, 317, 320, 324, 326, 328, 328, 330, 358, 359, 360, 360, 371, 372, 373, 375, 375, 383, 391, 398, 420, 421, 463, 475, 476, 479, 534, 538, 543, 555, 564, 570, 571, 573], "ζ = 1/4*": [25, 26, 46, 58, 62, 63, 72, 76, 78, 80, 85, 89, 94, 100, 104, 109, 110, 112, 114, 118, 127, 129, 132, 133, 145, 149, 162, 163, 192, 192, 196, 200, 203, 206, 214, 218, 218, 236, 247, 248, 261, 268, 276, 279, 281, 281, 294, 297, 301, 301, 316, 317, 318, 321, 327, 328, 330, 331, 359, 359, 359, 364, 369, 371, 372, 375, 375, 387, 392, 394, 418, 421, 463, 471, 475, 479, 535, 541, 542, 553, 564, 568, 573, 574], "ζ = 1/2": [47, 47, 50, 50, 61, 61, 77, 77, 82, 82, 87, 87, 96, 96, 99, 99, 111, 111, 114, 114, 129, 129, 132, 132, 148, 148, 160, 160, 187, 187, 200, 200, 206, 206, 216, 216, 221, 221, 248, 248, 264, 264, 278, 278, 285, 285, 299, 299, 302, 302, 316, 316, 319, 319, 330, 330, 330, 330, 359, 359, 361, 361, 371, 371, 375, 375, 381, 381, 391, 391, 418, 418, 465, 465, 476, 476, 539, 539, 547, 547, 566, 566, 574, 574]}, "(0, ζ, 0)": {"ζ = 0": [0, 0, 0, 56, 63, 67, 76, 77, 80, 83, 83, 93, 95, 96, 103, 104, 109, 111, 112, 123, 126, 129, 133, 138, 139, 149, 159, 168, 183, 191, 197, 203, 205, 205, 215, 216, 222, 243, 247, 259, 263, 270, 277, 277, 286, 288, 288, 292, 294, 304, 314, 317, 320, 324, 326, 328, 328, 332, 358, 359, 360, 360, 366, 372, 373, 375, 375, 383, 398, 409, 420, 421, 463, 475, 476, 479, 534, 538, 544, 557, 561, 570, 571, 573], "ζ = 1/4": [67, 67, 82, 83, 85, 92, 95, 100, 104, 109, 115, 117, 123, 134, 135, 135, 140, 142, 146, 155, 155, 162, 169, 171, 184, 189, 193, 197, 203, 203, 207, 207, 209, 211, 215, 218, 222, 230, 237, 244, 255, 263, 272, 277, 284, 288, 297, 300, 309, 309, 311, 321, 322, 327, 332, 332, 343, 344, 358, 362, 370, 371, 373, 373, 382, 387, 388, 396, 399, 407, 414, 417, 433, 444, 444, 447, 518, 524, 524, 537, 540, 544, 546, 547], "ζ = 1/2": [81, 81, 83, 83, 92, 92, 93, 93, 133, 133, 133, 133, 152, 152, 152, 152, 157, 157, 161, 161, 171, 171, 176, 176, 183, 183, 186, 186, 213, 213, 225, 225, 236, 236, 245, 245, 253, 253, 261, 261, 262, 262, 264, 264, 294, 294, 295, 295, 314, 314, 322, 322, 323, 323, 338, 338, 349, 349, 362, 362, 373, 373, 381, 381, 384, 384, 390, 390, 413, 413, 419, 419, 420, 420, 424, 424, 506, 506, 507, 507, 519, 519, 521, 521]}, "(0, 0, ζ)": {"ζ = 0": [0, 0, 0, 56, 63, 67, 76, 76, 80, 83, 83, 93, 95, 96, 103, 104, 109, 111, 112, 123, 126, 129, 133, 138, 149, 153, 159, 168, 183, 191, 198, 203, 205, 205, 215, 216, 222, 243, 247, 259, 260, 263, 270, 277, 286, 288, 288, 292, 294, 304, 314, 317, 320, 324, 326, 328, 328, 332, 349, 358, 359, 360, 360, 371, 372, 375, 375, 383, 398, 409, 420, 421, 463, 473, 475, 479, 532, 538, 544, 552, 561, 571, 573, 583], "ζ = 1/4*": [22, 22, 40, 52, 63, 64, 67, 77, 83, 83, 88, 91, 94, 96, 104, 106, 108, 109, 114, 120, 127, 128, 132, 132, 149, 150, 160, 166, 182, 186, 203, 204, 206, 207, 215, 218, 222, 237, 252, 262, 262, 266, 270, 275, 283, 289, 291, 292, 294, 297, 312, 314, 321, 322, 323, 327, 329, 338, 344, 358, 359, 359, 370, 371, 373, 375, 375, 382, 399, 407, 420, 421, 465, 472, 475, 479, 532, 536, 546, 551, 563, 571, 573, 581], "ζ = 1/2": [41, 41, 43, 43, 65, 65, 78, 78, 80, 80, 87, 87, 96, 96, 96, 96, 112, 112, 115, 115, 130, 130, 132, 132, 145, 145, 164, 164, 183, 183, 206, 206, 208, 208, 220, 220, 225, 225, 260, 260, 266, 266, 278, 278, 281, 281, 291, 291, 293, 293, 311, 311, 322, 322, 327, 327, 329, 329, 354, 354, 357, 357, 373, 373, 375, 375, 378, 378, 402, 402, 421, 421, 469, 469, 477, 477, 533, 533, 549, 549, 567, 567, 577, 577]}}, "density_of_states": {"bin_width_cm-1": 40, "percent_of_modes": [0, 4, 11, 12, 9, 9, 8, 10, 10, 11, 6, 2, 2, 6, 1]}, "mean_frequency_cm-1": 275, "mean_frequency_by_element_cm-1": {"Ba": 112, "Y": 190, "O": 358}, "debye_temperature_of_the_mean_frequency_K": 527, "widest_gap_cm-1": 23, "branch_groups": [{"branches": 76, "range_cm-1": [0, 479], "kinetic_energy_percent": {"O": 53, "Y": 31, "Ba": 16}}, {"branches": 8, "range_cm-1": [502, 583], "kinetic_energy_percent": {"O": 95}}], "zero_point_energy_meV_per_atom": 51.1, "vibrational_free_energy_meV_per_atom": {"50 K": 51, "100 K": 49, "200 K": 37, "298 K": 17, "600 K": -84, "1000 K": -276}, "vibrational_entropy_J_per_K_mol_atoms": {"50 K": 1.6, "100 K": 6.2, "200 K": 15.9, "298 K": 23.7, "600 K": 39.6, "1000 K": 52.0}, "isochoric_heat_capacity_J_per_K_mol_atoms": {"50 K": 3.7, "100 K": 10.0, "200 K": 17.9, "298 K": 21.1, "600 K": 23.9, "1000 K": 24.5}, "isochoric_specific_heat_at_298_K_J_per_g_K": 0.39, "mean_on_site_force_constant_N_per_m": {"Ba": 121, "Y": 226, "O": 132}, "rms_displacement_along_one_axis_at_298_K_Å": {"Ba": 0.079, "Y": 0.066, "O": 0.082}, "rms_displacement_along_one_axis_at_0_K_Å": {"Ba": 0.035, "Y": 0.035, "O": 0.058}, "rms_displacement_by_axis_at_298_K_Å": {"Ba": {"a": 0.077, "b": 0.077, "c": 0.084}, "Y": {"a": 0.068, "b": 0.063, "c": 0.066}, "O": {"a": 0.084, "b": 0.077, "c": 0.084}}}, "structure": {"cell": {"a": 10.412, "b": 3.455, "c": 12.127}, "sites": [["Ba", "4c", 0.2468, 0.25, 0.1491], ["Y", "4c", 0.0735, 0.25, 0.3889], ["Y", "4c", 0.078, 0.25, 0.8911], ["O", "4c", 0.0709, 0.25, 0.5742], ["O", "4c", 0.2906, 0.25, 0.8405], ["O", "4c", 0.384, 0.25, 0.5183], ["O", "4c", 0.4813, 0.25, 0.283]], "relaxed_in": "r²SCAN", "starting_structure": "a calculated one from the Materials Project"}, "ground_state": {"method": "r²SCAN", "program": "dft", "energy_above_hull_meV_per_atom": 0, "magnetic_order": "none"}, "notes_on_the_results": {"notes": ["The zone's boundary is listed only where a wave doubles the cell. The softest mode there has 52% of its kinetic energy on Ba, 37% on Y and 12% on O, and moves the atoms mostly along b. Ba moves furthest.", "The remaining notes are on the crystal's structure and ground state.", "Learned potentials relaxed some other structures of this formula and put them higher, and DFT didn't calculate them, so one may still be lower."]}, "run_times": {"this_property": ["r²SCAN single point (28 atoms, 32 k-points): 26 s on 4 vCPUs (AMD EPYC).", "r²SCAN single point, 158 runs: from 8 s (28 atoms, 32 k-points) to 64 s (112 atoms, 8 k-points) on 16 vCPUs, summing to 74 min.", "r²SCAN DFPT permittivity and Born charges with their ground state (28 atoms, 24 k-points, further k-points of its own for the field's response): 86 s on 4 vCPUs (Intel Xeon 6975P-C).", "phonopy, phonon spectrum and thermal properties from given force constants (28 atoms): 12 s on 4 vCPUs (Intel Xeon).", "phonopy, phonon density of states from given force constants (28 atoms): 4 s on 4 vCPUs (AMD EPYC).", "phonopy, phonon dispersion from given force constants (28 atoms): 3 s on 4 vCPUs (AMD EPYC).", "Together these used 20 vCPU-hours."]}}